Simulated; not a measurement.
{"formula": "Pm3AuO6", "space_group": "P-1", "property": "Mössbauer parameters", "of": {"nucleus": "197Au"}, "method": {"name": "r²SCAN", "program": "our DFT code", "known_error": "Those of linear gold(I) were 11 to 38% too small, and those of square-planar gold(III) up to 1.9 mm/s off, most of all where the measured one is near zero."}, "notes": ["Spin–orbit coupling is left out, which can move the gradients at and beside Au. In our tests it moved some heavy elements' by next to nothing, and Bi's in Bi₂Se₃ by over half.", "The remaining notes are on the crystal's structure and ground state.", "Pm is calculated as trivalent, with its 4f electrons held in the core, so their moment and levels are left out. Its PAW file is pslibrary's, regenerated with an added f projector that was set by agreement with VASP.", "The gap in r²SCAN is usually too narrow, but the 4f levels that are left out, above all Pr's and Tb's, can really lie inside a wide gap, and make the real one narrower still.", "The ground state's values with spin–orbit coupling are our DFT code's without it, plus the changes that VASP finds in r²SCAN, since our DFT code can't add it with our PAW files that hold 4f electrons in the core."], "structure": {"cell": {"a": 3.774, "b": 5.659, "c": 7.086, "alpha": 90.95, "beta": 103.1, "gamma": 91.03}, "sites": [["Pm", "1a", 0, 0, 0], ["Pm", "2i", 0.3896, 0.4721, 0.7327], ["Au", "1b", 0, 0, 0.5], ["O", "2i", 0.1294, 0.7898, 0.2978], ["O", "2i", 0.1528, 0.2955, 0.38], ["O", "2i", 0.4852, 0.7446, 0.9814]], "relaxed_in": "r²SCAN", "starting_structure": "a guess, made by putting other elements into another crystal's structure, and relaxing or resizing it with learned potentials"}, "values": {"sites": {"Au": {"isomer_shift_mm_per_s": null, "quadrupole_splitting_mm_per_s": 1.6, "Vzz_1e21_V_per_m2": 14.6, "asymmetry": 0.45, "Vzz_axis": "at 84° to its shortest bond (to O)"}}}, "ground_state": {"method": "r²SCAN", "program": "our DFT code", "energy_above_hull_meV_per_atom": 0, "magnetic_order_without_4f_moments": "none"}, "notes_on_the_results": {"notes": ["The parameters are for atoms at rest. Velocities are for the γ ray of 77.3 keV. The splitting has the sign of eQVzz, for the ground level's tabulated quadrupole moment Q of +547 mb (Stone, IAEA, INDC(NDS)-0833, 2021).", "At Au the isomer shift comes out as +1.45 mm/s.", "By Löwdin's projections in our DFT code, Au's d orbitals hold 9.01 electrons, and dxy + dx²−y² − (dxz + dyz)/2 − dz² is −0.66, with z along the axis of Vzz. These counts move charge from anions to cations, so they compare only between sites with like neighbours, and to about 0.03 electron. A positive imbalance makes Vzz more positive, but uneven p orbitals, which aren't counted, often outweigh it.", "The isomer shift is against a source in Pt, from the density at the nucleus by a straight line that is fitted to the measured shifts of 12 sites. It misses those by nearly a fifth of their range, so the shift isn't given as a value. Any hyperfine field from the 4f moments of Pm is left out."]}, "run_times": {"this_property": ["Our DFT code, r²SCAN single point with electric field gradients (10 atoms, 288 k-points): 55 s on 4 vCPUs (Intel Xeon).", "Our DFT code, r²SCAN single point (10 atoms, 288 k-points): 13 s on 16 vCPUs (Intel Xeon).", "Together these used 7.1 vCPU-minutes."]}}